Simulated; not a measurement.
{"formula": "CaSn2Te4", "space_group": "Cmcm", "property": "electric field gradients and quadrupole couplings", "method": {"name": "r²SCAN+rVV10", "program": "dft", "known_error": "In our tests on 74 crystals, 83 quadrupole couplings of various elements lay typically 10% from the measured ones, and within 25% four times in five, though small ones can be far off."}, "notes": ["The gradients are for atoms at rest. Vzz is the tensor's principal value of largest size. A coupling is the size of eQVzz/h, for the isotope's tabulated quadrupole moment Q (Stone, IAEA, INDC(NDS)-0833, 2021). A site's number counts its element's sites in the structure's order.", "Spin–orbit coupling is left out, which can move the gradients at and beside Sn and Te. In our tests it moved some heavy elements' by next to nothing, and Bi's in Bi₂Se₃ by over half."], "caution": "Some of these results are doubtful; see the notes after them.", "structure": {"cell": {"a": 4.443, "b": 14.592, "c": 13.869}, "sites": [["Ca", "4c", 0, 0.0938, 0.25], ["Sn", "8f", 0, 0.3627, 0.062], ["Te", "4a", 0, 0, 0], ["Te", "4c", 0, 0.4471, 0.25], ["Te", "8f", 0, 0.2751, 0.6417]], "relaxed_in": "r²SCAN+rVV10", "starting_structure": "a calculated one from the Alexandria database"}, "values": {"sites": {"Ca": {"Vzz_1e21_V_per_m2": 2.2, "asymmetry": 0.21, "Vzz_axis": "along c", "isotope": "43Ca", "quadrupole_coupling_size_MHz": 2.17, "highest_NQR_line_MHz": 0.463}, "Sn": {"Vzz_1e21_V_per_m2": -11.7, "asymmetry": 0.06}, "Te1": {"Vzz_1e21_V_per_m2": -32.9, "asymmetry": 0.08}, "Te2": {"Vzz_1e21_V_per_m2": 41.2, "asymmetry": 0.83}, "Te3": {"Vzz_1e21_V_per_m2": 50.0, "asymmetry": 0.04}}}, "ground_state": {"method": "r²SCAN+rVV10", "program": "dft", "energy_above_hull_meV_per_atom": 84, "magnetic_order": "none"}, "notes_on_the_results": {"notes": ["At Sn, Te1, Te2 and Te3, a coarser mesh of k-points may change the gradient by up to a quarter, or by 0.04 × 10²¹ V/m² where it is small.", "Where the asymmetry is near 1, Vzz's sign and axis say little.", "The remaining notes are on the crystal's structure and ground state.", "The ground state's bands, in r²SCAN+rVV10, touch or overlap only slightly, and that functional can close a real gap."]}, "run_times": {"this_property": ["r²SCAN+rVV10 single point with electric field gradients, 2 runs (14 atoms): 14 s (192 k-points) and 25 s (450 k-points) on 16 vCPUs (AMD EPYC)."]}}